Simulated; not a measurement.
{"formula": "CdZnSe2", "space_group": "R3m", "property": "Raman spectrum", "method": {"name": "harmonic modes at Γ, from force constants by displacements in r²SCAN+rVV10, and Born charges and Raman tensors by perturbation theory in r²SCAN, with Placzek's formula for a powder's areas at 532 nm and 300 K, off resonance", "program": "The DFT code, with our own scripts for the modes, their symmetries and their areas", "known_error": "In our tests on 40 insulators, half of 110 measured Raman lines were met within 1.4%, and nine in ten within 7%; the line of largest area was the one that is measured strongest in 8 of 10 crystals (whose spectra we took from memory), and no efficiency was set against a measured one."}, "notes": ["Strongest means of largest area. Widths aren't calculated, and a narrow line may stand taller.", "Only a few kinds of bond are examined in naming a mode's motion, so it may also stretch others.", "Stability away from Γ wasn't calculated.", "The remaining notes are on the crystal's structure and ground state.", "The gap in r²SCAN+rVV10 is typically 20 to 30% too narrow, by our tests."], "caution": "Some of these results are doubtful; see the notes after them.", "values": {"lines_allowed_by_symmetry": 6, "strongest_line_cm-1": 150, "strongest_line_percent_of_area": 70, "strongest_line_efficiency_1e-9_per_cm_per_sr": 200, "total_efficiency_1e-9_per_cm_per_sr": 290, "lines": [{"frequency_cm-1": 40, "symmetry": "E", "area_percent_of_strongest": null, "kinetic_energy_and_motion": "Se 42%, Cd 30%, Zn 29%"}, {"frequency_cm-1": 150, "symmetry": "A1", "area_percent_of_strongest": 100, "kinetic_energy_and_motion": "Cd 45%, Zn 30%, Se 24%"}, {"frequency_cm-1": 181, "symmetry": "E", "area_percent_of_strongest": 17, "kinetic_energy_and_motion": "Se 51%, Zn 31%, Cd 18%; stretches Zn–Se and Cd–Se"}, {"frequency_cm-1": 186, "symmetry": "A1", "area_percent_of_strongest": 12, "kinetic_energy_and_motion": "Se 69%, Cd 21%; stretches Cd–Se"}, {"frequency_cm-1": 187, "symmetry": "E", "area_percent_of_strongest": 4, "kinetic_energy_and_motion": "Se 60%, Zn 21%, Cd 19%; stretches Cd–Se and Zn–Se"}, {"frequency_cm-1": 214, "symmetry": "A1", "area_percent_of_strongest": 10, "kinetic_energy_and_motion": "Se 60%, Zn 40%; stretches Zn–Se"}], "optical_modes_by_where_symmetry_allows_them": {"Raman and infrared": "3A1 + 3E"}, "mean_electronic_permittivity": 6.54}, "structure": {"cell": {"a": 4.135, "c": 20.51}, "sites": [["Cd", "3a", 0, 0, 0], ["Zn", "3a", 0, 0, 0.4974], ["Se", "3a", 0, 0, 0.1282], ["Se", "3a", 0, 0, 0.6161]], "relaxed_in": "r²SCAN+rVV10", "starting_structure": "a calculated one from the Materials Project"}, "ground_state": {"method": "r²SCAN+rVV10", "program": "dft", "energy_above_hull_meV_per_atom": 27, "magnetic_order": "none"}, "notes_on_the_results": {"notes": ["Its lines under 50 cm⁻¹ aren't counted among the strongest, in the shares or in the efficiencies. They lie close to the laser's own line, and their areas go nearly as the inverse square of an unsure frequency. As calculated, and in percent of the strongest line above 50 cm⁻¹, the area is 177 at 40 cm⁻¹.", "In the vibration at 150 cm⁻¹, with the largest move of an atom taken as 0.1 Å, the first-order changes of length include −0.02 to +0.04 Å for Zn–Se (2.43 to 2.50 Å long, and changing most at 2.50) and −0.07 to +0.07 Å for Cd–Se (2.60 to 2.63 Å long).", "With a least direct gap of only 1.18 eV in r²SCAN+rVV10, the Raman strengths are rough, and in our test a gap of 1.2 eV gave ZnO the wrong strongest line. They grow fast as a gap narrows, so any error in the gap shows in them, and a laser of 2.33 eV that is near the real gap, or above it, gives other strengths, by resonance.", "Polar modes are given at their transverse frequencies, with only the Raman area that is scattered within about 15 cm⁻¹ of those. Their longitudinal and oblique waves scatter at other frequencies, up to 240 cm⁻¹, and are left out of the lines, the total and the shares.", "The remaining notes are on the crystal's structure and ground state.", "Another structure of this formula, one built by analogy in space group I-42d, lies 23 meV per atom below the crystal."]}, "run_times": {"this_property": ["r²SCAN+rVV10 finite-difference Γ-point phonons with their ground state (4 atoms, 256 k-points): 21 s on 16 vCPUs (AMD EPYC).", "r²SCAN DFPT permittivity and Born charges with their ground state (4 atoms, 256 k-points, 864-point k-mesh for the density and further k-points of its own for the field's response): 67 s on 4 vCPUs (AMD EPYC).", "r²SCAN DFPT Raman tensors and χ⁽²⁾ with their ground state (4 atoms, 6×6×6 k-mesh, 13×13×13 k-mesh for the density and further k-points of its own for the field's response): 3.1 min on 16 vCPUs (AMD EPYC).", "Together these used 60 vCPU-minutes."]}}